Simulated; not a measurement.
{"formula": "Ta2RuAu", "space_group": "I4/mmm", "property": "Mössbauer parameters", "of": {"nucleus": "99Ru"}, "method": {"name": "r²SCAN", "program": "dft", "known_error": "In our tests its isomer shifts missed 11 measured ones by 0.06 mm/s on average, of a range of 1.9."}, "notes": ["The parameters are for atoms at rest. Velocities are for the γ ray of 89.4 keV. The coupling is eQVzz, for the excited level's tabulated quadrupole moment Q of +231 mb (Stone, IAEA, INDC(NDS)-0833, 2021).", "The isomer shift is against Ru metal, from the density at the nucleus by a straight line that is fitted to the measured shifts of 11 sites. Four of those are complex ions, which we calculated in salts of our own choice. We haven't compared this nucleus's calculated couplings with measured ones.", "Spin–orbit coupling is left out, which can move the gradients at and beside Ta and Au. In our tests it moved some heavy elements' by next to nothing, and Bi's in Bi₂Se₃ by over half."], "structure": {"cell": {"a": 4.035, "c": 8}, "sites": [["Ta", "4d", 0, 0.5, 0.25], ["Ru", "2a", 0, 0, 0], ["Au", "2b", 0, 0, 0.5]], "relaxed_in": "r²SCAN", "starting_structure": "a calculated one from the Alexandria database"}, "values": {"sites": {"Ru": {"isomer_shift_mm_per_s": -0.15, "quadrupole_coupling_mm_per_s": -0.39, "Vzz_1e21_V_per_m2": -5.02, "asymmetry": 0, "Vzz_axis": "along c"}}}, "ground_state": {"method": "r²SCAN", "program": "dft", "energy_above_hull_meV_per_atom": 91, "magnetic_order": "none"}, "notes_on_the_results": {"notes": ["By Löwdin's projections, Ru's d orbitals hold 7.38 electrons, and dxy + dx²−y² − (dxz + dyz)/2 − dz² is +0.05, with z along the axis of Vzz. These counts move charge from anions to cations, so they compare only between sites with like neighbours, and to about 0.03 electron. A positive imbalance makes Vzz more positive, but uneven p orbitals, which aren't counted, often outweigh it."]}, "run_times": {"this_property": ["r²SCAN single point with electric field gradients (4 atoms, 16,000 k-points): 15 s on 16 vCPUs (AMD EPYC).", "r²SCAN single point with electric field gradients (4 atoms, 6,400 k-points): 22 s on 4 vCPUs (AMD EPYC).", "r²SCAN single point (4 atoms, 3,456 k-points): 20 s on 4 vCPUs (AMD EPYC).", "Together these used 6.8 vCPU-minutes."]}}